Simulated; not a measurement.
{"material": "amorphous SiO₂/largely crystalline HfO₂ with an oxide layer of 50% Ba and 50% Tl", "family": "dipole layers between amorphous silica and largely crystalline hafnia", "design": {"dopant": "Tl", "codopant": "Ba", "share": 50}, "added_cations_1e14_per_cm2": {"Ba": 3.63, "Tl": 3.63}, "method": "Learned potentials made this structure. NEP89 quenched the two films, and PET-MAD relaxed them, and then, with every mass set to 25 u, melted the middle of the stack at 5000 K, held it at 3200 K for 4.5 ps, cooled it to 1400 K in 9 ps and then to 100 K, and relaxed it. r²SCAN at 500 eV (PAW, Γ point, dipole correction) then relaxed it for up to 12 steps, towards 0.12 eV/Å. Atoms tagged 0 stayed where the potentials put them, and those tagged 2 moved as one body. The undoped stacks' and crystalline oxides' values were calculated beforehand in the DFT code, with the same PAW files. A threshold shift is the vacuum step of a blank, which is the same stack with a layer of HfO₂, less this stack's.", "check_against_measurements": "This method missed its check: for six elements, differences between mean shifts were 0.32 V off, where 0.25 was allowed and predicting no change gives 0.44. That supports a large change's direction, and not its size. The other quantities are unchecked. No measured shift was compared for Ba. No measured shift was compared for Tl.", "limits": "There is no silicon channel, gate metal or fixed charge, and the layer was put at the interface by hand. The potentials have no explicit long-range electrostatics. PET-MAD's energies favour large dipoles more than r²SCAN's do, so it probably exaggerates differences between layers. The slab's free faces can set its gap. The melt's height is fixed by an assumed volume for each oxide, which the added thickness mostly repeats.", "note": "This is one small glass. Its step scatters from glass to glass by 0.6 to 1.2 V, depending on the layer, so only the mean of many is a prediction. A state's shares are as the DFT code divides it among the atoms, and another division would give other shares.", "zero_of_the_shifts": "The blank only adds HfO₂ to HfO₂, which should shift nothing, yet its vacuum step lies 0.26 ± 0.05 V from that of the stack with no layer, for an unknown cause. So the zero of these shifts is unsure by about that much, and those from the blank were mostly more negative than the measured ones.", "threshold_shift_of_all_cells_V": {"mean": -1.198, "standard_error": 0.087, "cells": 123, "mean_from_the_stack_with_no_layer": -0.944}, "r2SCAN": {"vacuum_step_hafnia_less_silica_eV": 1.247, "slab_gap_eV": 2.688, "highest_filled_state_shares": {"Si": 0.0, "O": 0.76, "Hf": 0.03, "Ba": 0.01, "Tl": 0.19}, "lowest_empty_state_shares": {"Si": 0.08, "O": 0.4, "Hf": 0.0, "Ba": 0.05, "Tl": 0.47}, "threshold_shift_V": -3.08, "largest_force_left_eV_per_angstrom": 0.07, "dopants": {"Ba": {"effective_coordination_number": 4.67, "oxygen_bond_angstrom": 2.646, "share_of_its_oxygens_on_Si": 0.38, "share_of_its_oxygens_on_Hf": 0.75}, "Tl": {"effective_coordination_number": 3.75, "oxygen_bond_angstrom": 2.631, "share_of_its_oxygens_on_Si": 0.72, "share_of_its_oxygens_on_Hf": 0.33}}, "Si_O_Si_bridges": 45, "oxygens_on_one_Si": 6, "O_O_bonds": 0}, "structure_from_the_learned_potentials": {"cell_angstrom": [10.5, 10.5, 30.0], "elements": "Si O O O O Si O Si O O O O O O O O Si O O O O Si Si O Si Si Si Si O O O O O O O O O Si O O O Si Si O O O Si O Si Si Si Si O O Si O O O O O O O Si Si O O Si Si O Si O O Hf O O O Hf O O Hf O Hf Hf Hf O O O Hf Hf Hf O O O O O O O O O O O Hf O Hf Hf O O O Hf Hf O Hf O Hf O O O O O Hf Hf O O O O O Hf O O O O Hf Hf O Hf O O O O O O O Hf Hf Ba Ba Tl O Tl O O O O O Ba Tl Tl Ba", "tags": "11111001100110100000000001110111011111111100100110011011011010110000000121211111112121121212121212212222112111111121222221222111221221112222122211111111111111", "positions_angstrom": [[1.638, 9.718, 11.662], [6.063, 3.856, 11.789], [9.0, 1.612, 15.864], [1.998, 8.187, 11.252], [4.214, 0.177, 10.688], [8.188, 0.898, 7.106], [1.486, 5.811, 5.457], [4.306, 0.254, 12.363], [0.087, 6.506, 11.973], [5.612, 6.841, 7.453], [10.018, 4.666, 8.716], [8.104, 3.367, 10.149], [9.87, 4.562, 13.571], [2.063, 1.444, 8.077], [8.584, 9.161, 10.859], [3.98, 1.221, 6.128], [5.26, 0.381, 6.699], [0.76, 6.857, 7.772], [5.217, 0.581, 8.3], [10.128, 4.132, 6.21], [8.543, 2.496, 7.432], [6.962, 6.324, 8.252], [1.515, 7.2, 6.366], [6.756, 0.891, 6.294], [4.861, 9.972, 9.408], [1.571, 6.622, 11.393], [9.374, 2.401, 10.477], [9.569, 0.88, 14.546], [9.312, 0.175, 6.132], [2.033, 5.474, 14.828], [8.135, 5.528, 11.812], [2.719, 5.952, 12.307], [3.102, 7.544, 6.58], [0.151, 9.801, 12.255], [4.572, 1.846, 12.638], [5.265, 9.692, 13.03], [6.23, 9.326, 9.99], [0.22, 3.349, 12.906], [1.629, 0.106, 10.313], [10.277, 1.717, 9.31], [6.592, 5.493, 9.655], [5.406, 3.193, 13.232], [1.259, 4.335, 6.17], [4.125, 8.691, 8.715], [1.648, 5.792, 9.995], [7.865, 5.227, 7.387], [2.407, 1.551, 6.447], [8.961, 7.025, 13.983], [9.316, 5.972, 12.874], [0.943, 5.465, 8.593], [9.067, 4.085, 7.465], [7.742, 9.162, 9.445], [6.314, 2.921, 14.463], [0.387, 9.993, 7.996], [9.106, 10.231, 11.997], [1.816, 3.558, 13.012], [1.448, 0.438, 5.751], [8.58, 10.444, 13.539], [4.219, 4.295, 13.582], [7.754, 7.709, 8.685], [8.802, 1.167, 11.328], [8.077, 10.421, 8.451], [7.222, 4.557, 10.88], [2.701, 4.851, 13.556], [0.643, 8.482, 5.813], [5.111, 9.277, 6.374], [0.287, 9.986, 6.373], [4.492, 8.036, 7.258], [2.027, 2.975, 5.713], [0.948, 0.635, 8.997], [1.867, 4.512, 7.673], [10.433, 3.281, 11.32], [8.437, 9.637, 23.004], [0.992, 0.5, 19.52], [4.556, 9.63, 24.491], [5.619, 4.733, 18.364], [9.829, 1.12, 20.442], [5.785, 2.685, 20.154], [8.901, 1.012, 18.709], [2.115, 6.308, 19.161], [8.734, 9.551, 17.146], [4.96, 7.889, 20.354], [0.602, 0.875, 24.102], [2.428, 9.586, 19.039], [7.322, 0.888, 22.721], [8.562, 6.094, 20.951], [1.146, 8.201, 19.736], [5.853, 0.883, 24.115], [7.226, 6.144, 18.624], [3.194, 6.121, 23.01], [3.528, 9.639, 20.812], [1.747, 9.623, 24.529], [5.945, 6.112, 20.416], [4.556, 6.124, 24.492], [3.431, 6.169, 20.857], [1.748, 6.12, 24.529], [0.185, 10.414, 15.181], [7.001, 6.136, 24.543], [1.751, 2.622, 24.528], [0.489, 5.816, 20.241], [4.606, 4.38, 22.527], [0.604, 7.874, 24.106], [4.602, 0.878, 22.53], [0.603, 4.373, 24.105], [2.16, 2.447, 19.174], [7.193, 6.249, 16.678], [4.559, 2.632, 24.484], [6.174, 0.453, 18.532], [10.27, 0.404, 17.241], [9.881, 7.639, 20.433], [1.2, 6.255, 17.442], [5.016, 0.853, 20.255], [3.327, 2.552, 20.864], [9.533, 4.37, 20.381], [9.849, 0.887, 22.518], [3.512, 0.907, 18.743], [9.853, 7.882, 22.522], [4.606, 7.873, 22.533], [9.806, 9.637, 24.476], [5.853, 4.383, 24.117], [8.439, 6.136, 23.01], [2.944, 4.335, 18.924], [7.324, 7.885, 22.725], [7.002, 2.634, 24.537], [6.999, 9.634, 24.534], [8.947, 9.649, 20.715], [4.73, 4.401, 20.217], [6.142, 9.602, 20.668], [2.075, 0.873, 22.714], [9.807, 6.131, 24.483], [8.568, 2.644, 20.948], [8.437, 2.637, 23.006], [3.192, 9.624, 23.012], [3.541, 7.84, 18.772], [7.557, 9.572, 18.98], [6.221, 8.034, 18.633], [9.851, 4.385, 22.521], [2.08, 7.872, 22.72], [7.324, 4.39, 22.726], [2.076, 4.372, 22.715], [0.461, 2.921, 20.109], [9.81, 2.633, 24.478], [5.855, 7.88, 24.119], [3.192, 2.625, 23.007], [0.953, 7.824, 15.533], [6.862, 2.593, 17.367], [2.829, 1.067, 15.86], [10.3, 1.981, 13.594], [4.722, 5.851, 16.436], [2.706, 10.365, 12.69], [8.707, 7.657, 18.899], [8.646, 4.56, 18.601], [1.505, 9.718, 17.235], [1.098, 2.158, 17.33], [10.392, 4.359, 16.483], [5.393, 7.532, 12.034], [3.383, 3.13, 10.431], [7.295, 8.394, 15.43]]}, "structure_after_r2SCAN": {"cell_angstrom": [10.5, 10.5, 30.0], "elements": "Si O O O O Si O Si O O O O O O O O Si O O O O Si Si O Si Si Si Si O O O O O O O O O Si O O O Si Si O O O Si O Si Si Si Si O O Si O O O O O O O Si Si O O Si Si O Si O O Hf O O O Hf O O Hf O Hf Hf Hf O O O Hf Hf Hf O O O O O O O O O O O Hf O Hf Hf O O O Hf Hf O Hf O Hf O O O O O Hf Hf O O O O O Hf O O O O Hf Hf O Hf O O O O O O O Hf Hf Ba Ba Tl O Tl O O O O O Ba Tl Tl Ba", "tags": "11111001100110100000000001110111011111111100100110011011011010110000000121211111112121121212121212212222112111111121222221222111221221112222122211111111111111", "positions_angstrom": [[1.631, 9.684, 11.648], [6.014, 3.798, 11.672], [9.01, 1.362, 15.906], [1.986, 8.141, 11.284], [4.202, 0.176, 10.666], [8.188, 0.898, 7.106], [1.486, 5.811, 5.457], [4.294, 0.209, 12.344], [0.076, 6.429, 11.956], [5.612, 6.841, 7.453], [10.018, 4.666, 8.716], [8.079, 3.303, 10.069], [9.878, 4.484, 13.553], [2.063, 1.444, 8.077], [8.583, 9.105, 10.841], [3.98, 1.221, 6.128], [5.26, 0.381, 6.699], [0.76, 6.857, 7.772], [5.217, 0.581, 8.3], [10.128, 4.132, 6.21], [8.543, 2.496, 7.432], [6.962, 6.324, 8.252], [1.515, 7.2, 6.366], [6.756, 0.891, 6.294], [4.861, 9.972, 9.408], [1.568, 6.574, 11.415], [9.324, 2.333, 10.471], [9.598, 0.714, 14.56], [9.312, 0.175, 6.132], [2.009, 5.282, 14.806], [8.15, 5.415, 11.754], [2.713, 5.881, 12.312], [3.102, 7.544, 6.58], [0.139, 9.79, 12.199], [4.587, 1.793, 12.6], [5.244, 9.626, 12.974], [6.228, 9.329, 9.976], [0.211, 3.246, 12.911], [1.639, 0.049, 10.277], [10.262, 1.692, 9.298], [6.593, 5.472, 9.621], [5.446, 3.133, 13.163], [1.259, 4.335, 6.17], [4.125, 8.691, 8.715], [1.656, 5.792, 9.982], [7.865, 5.227, 7.387], [2.407, 1.551, 6.447], [8.878, 6.935, 13.908], [9.3, 5.869, 12.84], [0.943, 5.465, 8.593], [9.067, 4.085, 7.465], [7.736, 9.156, 9.449], [6.455, 2.893, 14.307], [0.387, 9.993, 7.996], [9.082, 10.173, 11.991], [1.817, 3.461, 12.907], [1.448, 0.438, 5.751], [8.573, 10.354, 13.527], [4.229, 4.199, 13.501], [7.754, 7.709, 8.685], [8.734, 1.094, 11.293], [8.077, 10.421, 8.451], [7.208, 4.493, 10.82], [2.701, 4.727, 13.527], [0.643, 8.482, 5.813], [5.111, 9.277, 6.374], [0.287, 9.986, 6.373], [4.492, 8.036, 7.258], [2.027, 2.975, 5.713], [0.948, 0.635, 8.997], [1.867, 4.512, 7.673], [10.365, 3.191, 11.336], [8.409, 9.236, 22.934], [0.923, 0.102, 19.338], [4.529, 9.229, 24.42], [5.605, 4.399, 18.314], [9.819, 0.728, 20.394], [5.75, 2.304, 20.067], [8.855, 0.6, 18.674], [2.09, 5.922, 19.085], [8.834, 9.17, 17.058], [4.931, 7.5, 20.292], [0.575, 0.474, 24.031], [2.413, 9.189, 18.955], [7.294, 0.487, 22.651], [8.534, 5.694, 20.849], [1.132, 7.822, 19.662], [5.826, 0.482, 24.044], [7.26, 5.768, 18.648], [3.166, 5.72, 22.94], [3.509, 9.253, 20.719], [1.72, 9.222, 24.458], [5.928, 5.738, 20.376], [4.529, 5.723, 24.422], [3.409, 5.781, 20.775], [1.721, 5.719, 24.459], [0.234, 10.227, 15.112], [6.974, 5.735, 24.472], [1.724, 2.22, 24.458], [0.481, 5.431, 20.188], [4.579, 3.979, 22.457], [0.577, 7.472, 24.035], [4.575, 0.477, 22.459], [0.576, 3.972, 24.034], [2.15, 2.075, 19.097], [7.316, 5.862, 16.676], [4.532, 2.231, 24.414], [6.148, 0.048, 18.482], [10.297, 0.072, 17.235], [9.882, 7.243, 20.386], [1.104, 5.875, 17.412], [4.978, 0.467, 20.195], [3.309, 2.148, 20.785], [9.55, 3.967, 20.346], [9.822, 0.486, 22.447], [3.482, 0.522, 18.666], [9.826, 7.481, 22.452], [4.579, 7.472, 22.462], [9.779, 9.236, 24.405], [5.826, 3.982, 24.046], [8.412, 5.735, 22.94], [2.932, 3.954, 18.852], [7.297, 7.484, 22.654], [6.975, 2.233, 24.466], [6.972, 9.233, 24.464], [8.931, 9.259, 20.666], [4.692, 4.029, 20.164], [6.135, 9.207, 20.613], [2.048, 0.472, 22.643], [9.78, 5.73, 24.413], [8.558, 2.243, 20.87], [8.41, 2.236, 22.936], [3.165, 9.223, 22.941], [3.526, 7.451, 18.679], [7.55, 9.197, 18.981], [6.212, 7.65, 18.557], [9.824, 3.984, 22.451], [2.052, 7.47, 22.65], [7.296, 3.989, 22.656], [2.048, 3.971, 22.645], [0.461, 2.508, 20.061], [9.782, 2.232, 24.407], [5.828, 7.479, 24.049], [3.164, 2.224, 22.936], [0.738, 7.505, 15.567], [6.888, 2.244, 17.474], [2.829, 0.683, 15.864], [10.297, 1.901, 13.652], [4.794, 5.575, 16.45], [2.697, 10.347, 12.656], [8.698, 7.316, 18.853], [8.636, 4.148, 18.572], [1.541, 9.362, 17.12], [1.105, 1.84, 17.256], [10.266, 4.002, 16.444], [5.418, 7.417, 12.192], [3.426, 3.099, 10.512], [7.217, 8.05, 15.572]]}, "run_times": ["melt and quench of 2 cells with the learned potential PET-MAD, 64 runs (158 atoms): 1,939 to 5,186 s each on 4 vCPUs (AMD EPYC, Intel Xeon).", "r²SCAN relaxation, 123 runs (158 atoms): 122 to 1,612 s each on 16 vCPUs (AMD EPYC, Intel Xeon).", "HSE06 single point, 4 runs (158 atoms): 371 to 1,193 s each on 16 vCPUs (AMD EPYC, Intel Xeon)."]}